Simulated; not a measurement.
{"property": "how strain changes a hop's barrier", "host": "4H-SiC", "formula": "SiC", "defect": "B on a site of Si paired with a vacancy of Si", "symbol": "B_Si–v_Si", "method": "Plane-wave PAW DFT, in a supercell of 160 sites with one k-point away from Γ, Gaussian smearing of 0.01 eV and no symmetry, at 0 K and without vibrations, dispersion or spin–orbit coupling. The starts are the lowest form and the highest saddle of the lowest path for long-range travel that a search with elastic bands had found in r²SCAN, without strain and with an older build. That path keeps the vacancy within 4.4 Å of the guest. r²SCAN relaxed the atoms to 0.005 eV/Å without strain, and to 0.01 at each strain of the series. The saddle, to twice those forces, came from a minimum-mode search that tested its curvature and order once but not its ends, and was mostly followed by relaxations across that mode and our own Newton steps along it. HSE06, PBEsol and DD-r²SCAN each moved the atoms again, without strain. Each method has its own lattice and elastic constants, and its cutoff's middle is 450 eV in r²SCAN, 390 eV in HSE06, 390 eV in PBEsol and 450 eV in DD-r²SCAN. DD-r²SCAN is a dielectric-dependent global hybrid on r²SCAN, whose 15.1% of exact exchange is the inverse of r²SCAN's optical permittivity. Each relaxed cell was searched for lower electronic states, with an open shell's net spin held. A strained one starts from the unstrained structure and magnetic order, so another form may come lower under strain. Dipoles come from the stress less the perfect supercell's, averaged over the defect's own symmetry.", "known_error": "This kind missed its check against measurements. The main methods missed five measured migration volumes, all small, by 93% of their mean size on average. Only one was in a host with a gap, germanium, where r²SCAN has the right sign but over twice the size. No saddle's anisotropy was checked. A migration volume can depend on the supercell's size, mostly in oxides and Ge. In r²SCAN a larger supercell changed 13 of 77 migration volumes by over 10% and 0.5 Å³, with a median of 19% among those. Ten of them were among the 32 in oxides, and two among the five in Ge.", "definitions": "Strain and stress are positive in tension. The conventional cell's a lies along x and its b in the plane of x and y, and tensors are listed as xx, yy, zz, yz, xz and xy. The elastic dipole is minus the formation energy's slope in the strain, with the atoms' chemical potentials fixed. The relaxation volume is that energy's slope in the pressure, where 1 Å³ is 6.24 meV/GPa. It's the crystal's change of volume at a fixed number of sites. An atom's listed neighbours are only its nearest, and may leave out bonds that are over about a tenth longer. So these volumes and the series leave out the new site that a vacancy's atom may take elsewhere, which its formation volume and enthalpy would include. The barrier is the saddle's energy over the lowest form's, which needn't lie beside it, and leaves out the defect's formation. The migration dipole is the saddle's less the mean over the lowest form's orientations, and a positive migration volume means that pressure raises the barrier. Under biaxial strain the crystal is a film on the named plane with a free face, and under uniaxial stress a bar along the named direction with free sides, both by linear elasticity. Slopes are for the printed orientation under each equivalent plane or direction. The series takes at each sign the one that lowers the energy most, as if the defect could turn, and does so for the form and the saddle separately, so it gives the easiest copy of this hop, which needn't be enough for long-range travel. The barrier's slopes hold only while a strain splits the lowest form's orientations by less than kT.", "notes": ["Another saddle on the path lay within 0.15 eV of this one, and could become the highest under strain.", "Another form lay within 0.15 eV of the lowest, and could fall below it under strain.", "This charge needn't be the stable one at a given Fermi level.", "Without strain, one such path runs only within one plane, or any equivalent one, and the search found none as low that spreads further.", "All the methods share a supercell and k-point that needn't have the host's symmetry. Where an unpaired electron has nearly equal orbitals to choose from, that can pick one or turn the dipole.", "PBEsol has no value for the saddle, since its spin was shared out differently."], "host_crystal": {"space_group": "P6_3mc", "a_b_c_Å": {"r²SCAN": [3.078, 3.078, 10.077], "HSE06": [3.073, 3.073, 10.056], "PBEsol": [3.078, 3.078, 10.075], "DD-r²SCAN": [3.069, 3.069, 10.048]}, "volume_per_atom_Å3": {"r²SCAN": 10.33, "HSE06": 10.28, "PBEsol": 10.33, "DD-r²SCAN": 10.25}, "bulk_modulus_GPa": {"r²SCAN": 227, "HSE06": 233, "PBEsol": 222, "DD-r²SCAN": 235}, "elastic_constants_in_r²SCAN_GPa": {"C11": 524, "C12": 108, "C13": 51, "C33": 573, "C44": 172, "C66": 208}, "band_gap_eV": {"r²SCAN": 2.61, "HSE06": 3.15, "PBEsol": 2.12, "DD-r²SCAN": 3.51}, "gap_under_pressure_meV_per_GPa": {"r²SCAN": 2.2, "HSE06": 2.4, "PBEsol": 1.1, "DD-r²SCAN": 3.0}}, "lowest_form": {"charge": 0, "net_spin_μB": 1, "structure_in_r²SCAN": {"point_group_within_0.04_Å": "1", "in_words": "One B has 3 C at 1.63 to 1.64 Å, and lies 0.45 Å from a site of Si, which in the perfect crystal has 4 neighbours at a mean 1.89 Å. One C has 3 C at 1.57 to 1.58 Å, and lies 0.46 Å from a site of Si, which in the perfect crystal has 4 neighbours at a mean 1.89 Å. A site of C, which in the perfect crystal has 4 neighbours at a mean 1.89 Å, is empty, with 2 Si at 1.78 to 1.79 Å, 1 B at 2.34 Å and 1 C at 2.35 Å from its middle. The largest moments, in μB, are 0.48 on C.", "nearest_atoms_Å": ["C 1.92 -0.38 0.26", "B -1.92 -0.36 0.25", "C 1.60 -1.76 -0.41", "C 1.62 -0.21 1.79", "C 2.97 0.59 -0.42", "C -1.57 -1.79 -0.44", "C -3.00 0.65 -0.45", "C -1.59 -0.19 1.85", "Si -0.01 0.86 -2.29", "Si -0.01 2.46 -0.04"]}, "Bader_charges_and_volumes_in_r²SCAN": "B +1.89 e and 3.5 Å³; C -0.08 e and 9.2 Å³; the perfect host's C -2.89 e and 16.4 Å³; the perfect host's Si +2.89 e and 4.2 Å³", "elastic_dipole_eV": {"r²SCAN": [-8.1, -19.9, -29.1, -10.2, 1.8, -2.7], "HSE06": [-9.0, -20.7, -30.1, -10.4, 1.8, -2.7], "PBEsol": [-9.5, -20.3, -28.6, -9.4, 1.7, -2.7], "DD-r²SCAN": [-8.5, -20.4, -30.0, -10.6, 1.8, -2.7]}, "relaxation_volume_Å3": {"r²SCAN": -13.5, "HSE06": -13.8, "PBEsol": -14.1, "DD-r²SCAN": -13.4}}, "saddle": {"charge": 0, "net_spin_μB": 1, "structure_in_r²SCAN": {"point_group_within_0.04_Å": "1", "in_words": "One B has 3 C at 1.60 to 1.62 Å, and lies 0.55 Å from a site of Si, which in the perfect crystal has 4 neighbours at a mean 1.89 Å. One Si lies between the sites, with 2 C at 1.78 to 1.79 Å and 1 C at 1.99 Å. A site of Si, which in the perfect crystal has 4 neighbours at a mean 1.89 Å, is empty, with 4 C at 1.87 to 2.08 Å from its middle. A site of Si, which in the perfect crystal has 4 neighbours at a mean 1.89 Å, is empty, with 1 C at 1.87 Å and 3 C at 2.08 to 2.13 Å from its middle. The host's other largest moves are C by 0.37 Å. The largest moments, in μB, are 0.53 on C, 0.52 on C, -0.50 on C and 0.48 on C.", "nearest_atoms_Å": ["Si 0.31 -0.10 -0.04", "B -1.95 -0.46 -0.81", "C -1.51 -0.31 0.72", "C -2.97 0.63 -1.46", "C -1.56 -1.89 -1.46", "C 1.60 -0.21 1.19", "C 0.16 0.92 -1.50", "C 1.49 -1.94 -1.41", "C 3.26 0.84 -1.54", "C 0.08 0.71 3.76", "C 0.06 2.73 0.97"]}, "Bader_charges_and_volumes_in_r²SCAN": "B +1.91 e and 2.8 Å³; Si +2.67 e and 5.7 Å³", "elastic_dipole_eV": {"r²SCAN": [-4.4, 8.2, -1.7, -5.7, 5.8, 10.0], "HSE06": [-3.3, 8.1, -1.8, -5.5, 5.7, 9.7], "DD-r²SCAN": [-2.8, 8.9, -1.8, -5.4, 5.6, 9.9]}, "relaxation_volume_Å3": {"r²SCAN": 0.5, "HSE06": 0.7, "DD-r²SCAN": 1.0}}, "hop": {"largest_moves_between_its_ends": "Si by (1.5, -0.9, -2.5) Å", "barrier_eV": {"r²SCAN": 6.36, "HSE06": 7.19, "DD-r²SCAN": 6.65}, "migration_dipole_eV": {"r²SCAN": [9.6, 22.2, 27.3, -5.7, 5.8, 10.0], "HSE06": [11.5, 22.9, 28.3, -5.5, 5.7, 9.7], "DD-r²SCAN": [11.7, 23.3, 28.3, -5.4, 5.6, 9.9]}, "migration_volume_Å3": {"r²SCAN": 14.0, "HSE06": 14.4, "DD-r²SCAN": 14.4}, "slopes_of_the_barrier": {"meV_per_%_of_biaxial_strain": {"(0 0 1)": {"r²SCAN": -270, "HSE06": -288, "DD-r²SCAN": -298}}, "meV_per_%_of_strain_under_uniaxial_stress": {"[1 0 0]": {"r²SCAN": -33, "HSE06": -45, "DD-r²SCAN": -49}, "[1 1 0]": {"r²SCAN": -250, "HSE06": -249, "DD-r²SCAN": -257}, "[0 1 0]": {"r²SCAN": -42, "HSE06": -47, "DD-r²SCAN": -51}}}, "classical_rates_with_an_assumed_prefactor_of_1e13_per_s": {"at_400_°C": {"log10_of_hops_per_s": {"r²SCAN": -34.6, "HSE06": -40.8, "DD-r²SCAN": -36.8}, "factor_at_1_GPa_of_pressure": {"r²SCAN": 0.22, "HSE06": 0.21, "DD-r²SCAN": 0.21}, "range_of_the_methods_in_decades": 6.2}, "at_1000_°C": {"log10_of_hops_per_s": {"r²SCAN": -12.2, "HSE06": -15.5, "DD-r²SCAN": -13.3}, "factor_at_1_GPa_of_pressure": {"r²SCAN": 0.45, "HSE06": 0.44, "DD-r²SCAN": 0.44}, "range_of_the_methods_in_decades": 3.3}}}, "agreement_of_the_methods": "Each of the defect's volumes and slopes has 3 to 4 methods. Of the 7 that aren't close to zero, they agree on every sign, and their range is a median 10% of the largest size.", "series_in_r²SCAN": {"hydrostatic_pressure": {"volume_change_%": [-1.5, 0.0, 1.5], "pressure_GPa": [3.51, 0.0, -3.3], "lowest_form": {"change_in_formation_energy_meV": [-296, 0, 276], "mean_distance_from_B_to_its_3_nearest_C_Å": [1.627, 1.635, 1.642]}, "saddle": {"change_in_formation_energy_meV": [1, 0, -20], "mean_distance_from_B_to_its_3_nearest_C_Å": [1.608, 1.614, 1.619], "mean_distance_from_an_empty_site_of_Si_to_its_neighbours_less_any_that_has_left_its_site_Å": [1.99, 2.01, 2.029]}, "barrier_eV": [6.661, 6.364, 6.068]}, "biaxial_strain_on_(0 0 1)": {"strain_%": [-2.0, -1.0, 0.0, 1.0, 2.0], "stress_GPa": [-13.58, -6.51, 0.0, 5.98, 11.45], "volume_change_per_unit_strain": 1.82, "lowest_form": {"change_in_formation_energy_meV": [-558, -253, 0, 205, 366], "mean_distance_from_B_to_its_3_nearest_C_Å": [1.619, 1.627, 1.635, 1.642, 1.65]}, "saddle": {"change_in_formation_energy_meV": [-58, 8, 0, -72, -203], "mean_distance_from_B_to_its_3_nearest_C_Å": [1.6, 1.607, 1.614, 1.62, 1.627], "mean_distance_from_an_empty_site_of_Si_to_its_neighbours_less_any_that_has_left_its_site_Å": [1.961, 1.985, 2.01, 2.034, 2.057]}, "barrier_eV": [6.863, 6.624, 6.364, 6.086, 5.795]}, "uniaxial_stress_along_[1 0 0]_unless_another_is_named": {"strain_%": [-1.0, 0.0, 1.0], "stress_GPa": [-5.12, 0.0, 4.86], "volume_change_per_unit_strain": 0.73, "lowest_form": {"direction": ["[1 1 0]", null, "[1 0 0]"], "change_in_formation_energy_meV": [-165, 0, 12], "mean_distance_from_B_to_its_3_nearest_C_Å": [1.633, 1.635, 1.636]}, "saddle": {"direction": ["[1 0 0]", null, "[1 1 0]"], "change_in_formation_energy_meV": [-73, 0, -178], "mean_distance_from_B_to_its_3_nearest_C_Å": [1.612, 1.614, 1.614], "mean_distance_from_an_empty_site_of_Si_to_its_neighbours_less_any_that_has_left_its_site_Å": [2.001, 2.01, 2.021]}, "barrier_eV": [6.455, 6.364, 6.174]}}, "run_times": ["r²SCAN relaxation and search for lower states of the perfect supercell, in the DFT code (160 atoms): 68 s on 8 vCPUs (AMD EPYC).", "r²SCAN relaxation and search for lower states, in the DFT code (159 atoms): 249 s on 8 vCPUs (AMD EPYC).", "r²SCAN relaxations and searches for lower states under strain of the perfect supercell, in the DFT code, 4 runs (160 atoms): 89 to 167 s each on 8 vCPUs (AMD EPYC).", "r²SCAN relaxations and searches for lower states under strain, in the DFT code (159 atoms): 573 s on 8 vCPUs (AMD EPYC).", "r²SCAN saddle search and search for lower states, in the DFT code (159 atoms): 807 s on 8 vCPUs (AMD EPYC).", "r²SCAN saddle searches and searches for lower states under strain, in the DFT code (159 atoms): 2,187 s on 8 vCPUs (Intel Xeon).", "HSE06 relaxation and search for lower states of the perfect supercell, in the DFT code (160 atoms): 23 s on one H100.", "HSE06 relaxation and search for lower states, in the DFT code (159 atoms): 17 s on one H200.", "HSE06 saddle search and search for lower states, in the DFT code (159 atoms): 36 s on one H200.", "PBEsol relaxation and search for lower states of the perfect supercell, in the DFT code (160 atoms): 33 s on 8 vCPUs (AMD EPYC).", "PBEsol relaxation and search for lower states, in the DFT code (159 atoms): 48 s on 8 vCPUs (AMD EPYC).", "PBEsol saddle search and search for lower states, in the DFT code (159 atoms): 599 s on 8 vCPUs (Intel Xeon).", "DD-r²SCAN relaxation and search for lower states of the perfect supercell, in the DFT code (160 atoms): 25 s on one H200.", "DD-r²SCAN relaxation and search for lower states, in the DFT code (159 atoms): 20 s on one H200.", "DD-r²SCAN saddle search and search for lower states, in the DFT code (159 atoms): 38 s on one H200."]}